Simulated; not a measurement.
{"formula": "BiCdSe2Br", "space_group": "C2/m", "property": "Bader charges", "method": {"name": "r²SCAN+rVV10, with Bader's analysis of the density", "program": "our DFT code", "known_error": "In our tests on over 100 crystals, our DFT code's and VASP's mean charges of an element differed by 0.01 e in the median, and by about 0.3 e at most, in perchlorates, where our DFT code's match a calculation with all the electrons."}, "notes": ["Sites are numbered by element in the order of the structure's list, and are given only where an element's atoms differ by 0.05 e or more.", "A Bader charge is not an oxidation state: in a salt it's usually smaller, and in an alloy it also counts how the atoms share the space.", "Our own script averages the atoms' charges, and gives any maximum of the density on a bond between two like atoms of a non-metal or metalloid to those atoms.", "The values leave out spin–orbit coupling.", "The remaining notes are on the crystal's structure and ground state.", "Without spin–orbit coupling, the gap in r²SCAN+rVV10 of a compound of Pb, Bi or Po can be far wider than the real one, as it is in PbTe and Bi₂Te₃.", "With spin–orbit coupling a gap in r²SCAN+rVV10 is usually too narrow, so it needn't be nearer the real one than the gap without."], "values": {"mean_charges_e": {"Bi": 1.18, "Cd": 0.95, "Se": -0.76, "Br": -0.62}, "charges_of_unlike_sites_e": {"Cd1": 1.02, "Cd2": 0.89, "Se1": -0.73, "Se2": -0.78}, "mean_basin_volumes_Å3": {"Bi": 24.8, "Cd": 17.6, "Se": 29.6, "Br": 34.5}}, "structure": {"cell": {"a": 13.326, "b": 4.122, "c": 9.916, "beta": 90.33}, "sites": [["Bi", "4i", 0.2773, 0, 0.3013], ["Cd", "2a", 0, 0, 0], ["Cd", "2c", 0, 0, 0.5], ["Se", "4i", 0.082, 0, 0.7495], ["Se", "4i", 0.3579, 0, 0.556], ["Br", "4i", 0.3641, 0, 0.9272]], "relaxed_in": "r²SCAN+rVV10", "starting_structure": "a calculated one from the Alexandria database"}, "ground_state": {"method": "r²SCAN+rVV10", "program": "our DFT code", "energy_above_hull_meV_per_atom": 0, "magnetic_order": "none"}, "run_times": {"this_property": ["Our DFT code, r²SCAN+rVV10 single point with Bader charges (10 atoms, 144 k-points): 13 s on 16 vCPUs (Intel Xeon)."]}}